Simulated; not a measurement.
{"formula": "Sc7Cu2Te2", "space_group": "Imm2", "property": "Bader charges", "method": {"name": "r²SCAN, with Bader's analysis of the density", "program": "our DFT code", "known_error": "In our tests on over 100 crystals, our DFT code's and VASP's mean charges of an element differed by 0.01 e in the median, and by about 0.3 e at most, in perchlorates, where our DFT code's match a calculation with all the electrons."}, "notes": ["Sites are numbered by element in the order of the structure's list, and are given only where an element's atoms differ by 0.05 e or more.", "A Bader charge is not an oxidation state: in a salt it's usually smaller, and in an alloy it also counts how the atoms share the space.", "Our own script averages the atoms' charges, and gives any maximum of the density on a bond between two like atoms of a non-metal or metalloid to those atoms.", "Electrons between the atoms, as in an electride, count as an atom's unless the density has a maximum there.", "The values leave out spin–orbit coupling."], "caution": "The crystal's structure or ground state is in some doubt; see the notes after the results.", "values": {"mean_charges_e": {"Sc": 1.27, "Cu": -2.71, "Te": -1.72}, "charges_of_unlike_sites_e": {"Sc1": 1.13, "Sc2": 1.32, "Sc3": 1.25, "Sc4": 1.3, "Te1": -1.66, "Te2": -1.78}, "mean_basin_volumes_Å3": {"Sc": 14.7, "Cu": 33.2, "Te": 37.0}}, "structure": {"cell": {"a": 3.78, "b": 14.241, "c": 9.035}, "sites": [["Sc", "2a", 0, 0, 0], ["Sc", "4d", 0, 0.1314, 0.4133], ["Sc", "4d", 0, 0.3135, 0.6217], ["Sc", "4d", 0, 0.3546, 0.2652], ["Cu", "4d", 0, 0.2345, 0.9313], ["Te", "2a", 0, 0, 0.6639], ["Te", "2b", 0, 0.5, 0.7613]], "relaxed_in": "r²SCAN", "starting_structure": "a calculated one, made by putting other elements into a structure from the Materials Project or the Crystallography Open Database and relaxing it with the learned potential PET-OMat"}, "ground_state": {"method": "r²SCAN", "program": "our DFT code", "energy_above_hull_meV_per_atom": 18, "magnetic_order": "ferromagnetic", "kind_of_order_is_decided_in_this_method": false}, "notes_on_the_results": {"notes": ["The remaining notes are on the crystal's structure and ground state.", "The magnetic order is undecided, since the lowest states are too close to rank with confidence. DFT often gives a metal weak moments that the real one lacks, so this one's may not be real."]}, "run_times": {"this_property": ["Our DFT code, r²SCAN single point with Bader charges (11 atoms, 540 k-points, spin-polarised): 90 s on 16 vCPUs (AMD EPYC)."]}}